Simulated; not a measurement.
{"formula": "Ca3Ni7Ga2", "space_group": "R-3m", "property": "relaxed structure and formation energy", "method": {"name": "r²SCAN", "program": "dft", "known_error": "On alloys and other crystals with few anions or none in our tests, it missed measured formation enthalpies by 0.05 eV per atom and volumes by 1.5% on average. Its competing phases and elements may have used any of our builds. Put on one zero, their energies agreed within 0.13 meV per atom in nine of ten, but about one magnetic run in fifty ended in another state."}, "notes": ["A learned potential took the relaxation's first steps, and DFT finished it. No distortion of lower symmetry was looked for, except any that an order of spins or orbitals brings, so the crystal may be unstable against one.", "The hull is built from a list of measured and predicted phases of these elements, in the same method. Most of those were relaxed by a learned potential and then loosely by DFT, which in a few left the potential's cell as it was.", "In our tests the cohesive energies of 22 transition metals missed by 0.4 eV per atom on average, and a compound carries its elements' errors in proportion.", "The states at the Fermi level are averaged over about 0.1 eV.", "A label such as Ca1 counts that element's sites, in the structure's order.", "The formation energy is relative to fcc Ca, ferromagnetic fcc Ni and α-Ga.", "Our list of phases has no other structure of this formula, so none was compared."], "values": {"formation_energy_eV_per_atom": -0.285, "energy_above_hull_meV_per_atom": 9, "cohesive_energy_eV_per_atom": 3.99, "band_gap_eV": 0.0, "states_at_fermi_level_per_eV_per_atom": 0.61, "unenhanced_sommerfeld_coefficient_mJ_per_K2_per_mol_of_atoms": 1.45, "density_g_per_cm3": 6.2, "volume_Å3_per_atom": 14.97, "magnetic_order": "none", "dimensions_of_bonding": 3, "is_polar": false, "nearest_neighbours_Å": {"Ni–Ga": 2.4, "Ni–Ni": 2.48, "Ca–Ni": 2.94, "Ca–Ga": 2.98}, "neighbours": {"Ca1": "6 Ga at 2.98 Å, 12 Ni at 3.20 Å and 2 Ca at 3.30 Å", "Ca2": "12 Ni (6 at 2.94, 3 at 3.02 and 3 at 3.04 Å) and 4 Ca (3 at 3.21 and 1 at 3.30 Å)", "Ni1": "6 Ni at 2.48 Å and 6 Ca at 3.04 Å [icosahedron]", "Ni2": "2 Ga at 2.40 and 2.42 Å, 5 Ni (1 at 2.48, 2 at 2.52 and 2 at 2.64 Å) and 5 Ca (2 at 2.94, 1 at 3.02 and 2 at 3.20 Å) [icosahedron]", "Ga": "6 Ni (3 at 2.40 and 3 at 2.42 Å), 3 Ca at 2.98 Å and 3 Ga at 2.98 Å"}, "lowest_mixture_of_other_formulas": [{"formula": "CaNi3", "space_group": "R-3m", "share_of_atoms": 0.481, "formation_energy_eV_per_atom": -0.115, "structure_is_from": "the Materials Project"}, {"formula": "Ca3Ni4Ga4", "space_group": "I-43m", "share_of_atoms": 0.407, "formation_energy_eV_per_atom": -0.508, "structure_is_from": "the Materials Project"}, {"formula": "CaNi4Ga", "space_group": "Cmmm", "share_of_atoms": 0.111, "formation_energy_eV_per_atom": -0.284, "structure_is_by_analogy": true}], "energy_above_that_mixture_meV_per_atom": 9}, "structure": {"cell": {"a": 5.157, "c": 23.402}, "sites": [["Ca", "3a", 0, 0, 0], ["Ca", "6c", 0, 0, 0.1409], ["Ni", "3b", 0, 0, 0.5], ["Ni", "18h", 0.1628, 0.8372, 0.4142], ["Ga", "6c", 0, 0, 0.3316]], "relaxed_in": "r²SCAN", "before_relaxation": {"source": "a calculated one from the Alexandria database", "space_group": "R-3m", "cell": {"a": 5.209, "c": 23.706}, "sites": [["Ca", "3a", 0, 0, 0], ["Ca", "6c", 0, 0, 0.1407], ["Ni", "3b", 0, 0, 0.5], ["Ni", "18h", 0.1633, 0.8367, 0.4143], ["Ga", "6c", 0, 0, 0.3318]]}}, "notes_on_the_results": {"notes": ["The relaxed crystal is itself among the listed phases, one from Alexandria.", "No lower state came from starting with parallel or opposed spins. The first, coarse run had moments, which died in the relaxation."]}, "run_times": {"relaxation_and_ground_state": ["The learned potential PET-OMat, first guess at the structure, which DFT may not use (12 atoms): 14 s on 4 vCPUs (AMD EPYC).", "r²SCAN single point, 7 runs (12 atoms): from 9 s (196 k-points, light settings) to 25 s (196 k-points, spin-polarised, light settings) on 4 vCPUs, summing to 2.0 min.", "r²SCAN single point, 3 runs (24 atoms, spin-polarised, light settings): from 16 s (98 k-points) to 39 s (128 k-points) on 16 vCPUs (AMD EPYC), summing to 87 s.", "r²SCAN relaxation, 2 runs (12 atoms, 196 k-points, spin-polarised, 5 steps): 14 to 17 s each on 16 vCPUs (AMD EPYC).", "r²SCAN single point with band energies (12 atoms, 256 k-points, bands at 150 k-points): 14 s on 16 vCPUs (AMD EPYC).", "Together these used 44 vCPU-minutes."]}}